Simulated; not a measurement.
{"formula": "Hf3N2", "space_group": "R-3c", "property": "optical response and colour of a metal", "method": {"name": "r²SCAN", "program": "dft", "known_error": "In our tests on 21 metals, its reflectance near 633 nm missed the measured one by 4 percentage points in the median, but by 19 to 28 in copper, TiN and AuAl₂, and in an earlier test by 38 in VN."}, "notes": ["The spectrum is that of independent particles, without local fields or spin–orbit coupling. The free electrons' damping isn't calculated, but taken as 0.1 eV. The transitions between bands are smeared by 0.1 eV, and their lifetimes, which would smooth peaks and dips, are left out.", "A reflectance is a flat surface's at normal incidence, and the colour is that of its mirror reflection in daylight. They and ε are means over polarisations. The film is free-standing and has that mean ε, and the sunlight is AM1.5G. The sphere is far smaller than the wavelength, and a value for a range is a mean over photon energy.", "The lowest plasmon is taken as the first energy at which ε₁ rises through zero with an ε₂ under 2, or under 5 if that zero is sharp. The strongest peak of energy loss can lie far higher. Over 8 eV ε₁ often grazes zero, so the plasmon can be many eV wide, and another zero could have counted. Its energy hasn't been tested against measurement."], "values": {"unscreened_plasma_energy_of_free_electrons_eV": 3.07, "least_unscreened_plasma_energy_over_polarisations_eV": 2.73, "polarisation_of_plasmon_and_onset": "along c", "lowest_plasmon_eV": 14.77, "interband_onset_eV": null, "reflectance_percent": {"450 nm": 35, "550 nm": 42, "633 nm": 45, "650 nm": 46}, "permittivity_at_633_nm": {"ε1": 1.0, "ε2": 13}, "interband_ε2": {"0.5 eV": 59, "0.75 eV": 40, "1 eV": 28, "1.25 eV": 23, "1.5 eV": 19, "2 eV": 12, "3 eV": 9.8, "5 eV": 6.5}, "colour_CIELAB": {"L*": 70, "a*": 2, "b*": 8, "C*": 8}, "sunlight_absorbed_by_an_opaque_piece_percent": 50, "daylight_through_a_10_nm_film_percent": 38, "width_of_hyperbolic_range_eV": 0.0, "absorption_of_a_small_sphere_in_water_um2_per_um3": {"400 to 700 nm": 19, "700 to 1350 nm": 7.1}, "mean_interband_ε2_from_800_to_2500_nm": 32}, "structure": {"cell": {"a": 5.571, "c": 15.437}, "sites": [["Hf", "18e", 0.3265, 0, 0.25], ["N", "12c", 0, 0, 0.1621]], "relaxed_in": "r²SCAN", "starting_structure": "a calculated one from the Alexandria database"}, "ground_state": {"method": "r²SCAN", "program": "dft", "energy_above_hull_meV_per_atom": 54, "magnetic_order": "none"}, "notes_on_the_results": {"notes": ["The free electrons' plasma energy is 3.07 eV (2.7 across c and 3.7 along c). The plasmon is given for light polarised along c, where the crystal conducts best. That polarisation's ε₁ first rises through zero at 2.05 eV, but with an ε₂ of 10 that is too damped to count as a plasmon. The lowest zero that is sharp, or has little loss, is the plasmon at 14.77 eV.", "Up to 8 eV, the mean ε₂ of the transitions between bands has a local peak of 8.2 at 6.4 eV. For light polarised along c, the ε₂ of the transitions between bands is already over 1 at 0.3 eV, the lowest energy that is looked at, so no onset is given. A clear window, in which it stays under 1 just above the plasmon, is looked for only where the plasmon lies under 5 eV.", "At 633 nm, by axis, ε is 2.1 + 14i across c and −1.2 + 10i along c.", "Between 0.5 and 5 eV, a small sphere of it in water absorbs with its most prominent peak at 4.72 eV, where its cross-section for each volume is 48 μm² per μm³ and ε is −0.04 + 5.4i for the polarisation that absorbs most. The sphere's plasmon needs ε₁ near −3.5 and a small ε₂.", "From 4.23 eV to 4.72 eV, ε₁ is negative for one polarisation and positive for another, and that is the widest of several such stretches. But to count as hyperbolic it has to be larger in size than ε₂ in both, and no such range is 0.05 eV wide. Within that stretch it comes nearest at 4.52 eV, where ε is 3.5 + 9.2i across c and −1.1 + 7.1i along c.", "The remaining notes are on the crystal's structure and ground state.", "The crystal lies 54 meV per atom above another structure of this formula, one from the Materials Project in space group R-3m."]}, "run_times": {"this_property": ["r²SCAN single point with independent-particle optics (10 atoms, 448 k-points, 163 bands, k·p interpolation between the k-points): 2.3 min on 4 vCPUs (AMD EPYC)."]}}